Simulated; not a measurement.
{"formula": "LaNi12B6", "space_group": "Cmc2_1", "property": "relaxed structure and ground state", "method": {"name": "r²SCAN", "program": "VASP 6.6.1", "in_general": "The crystal is relaxed with density functional theory in VASP, a plane-wave PAW code, using r²SCAN, a meta-GGA functional, with spin. DFT starts from a learned potential's guess (PET-MAD or PET-OMat) where that lies near the starting structure, and from the starting structure too where the guess goes far. A few collinear magnetic orders are tried wherever a moment survives, and the relaxation keeps the starting symmetry unless such an order lowers it. All this is at 0 K, for perfectly ordered crystals, without zero-point energy, spin–orbit coupling, a Hubbard U or long-range dispersion forces. VASP gives the energies, forces and stresses, and our own optimiser moves the atoms and the cell, with the stress corrected for the finite cutoff."}, "structure": {"cell": {"a": 9.538, "b": 7.349, "c": 11.002}, "sites": [["La", "4a", 0, 0.1675, -0.001], ["Ni", "4a", 0, 0.2244, 0.3991], ["Ni", "4a", 0, 0.4289, 0.5843], ["Ni", "8b", 0.1338, 0.0127, 0.2427], ["Ni", "8b", 0.1334, 0.3291, 0.7634], ["Ni", "8b", 0.1329, 0.3415, 0.2252], ["Ni", "8b", 0.1816, 0.1891, 0.5621], ["Ni", "8b", 0.1895, 0.4656, 0.432], ["B", "4a", 0, 0.1645, 0.668], ["B", "4a", 0, 0.4857, 0.3365], ["B", "8b", 0.2054, 0.1905, 0.3777], ["B", "8b", 0.2127, 0.4651, 0.6127]], "relaxed_in": "r²SCAN", "starting_structure": "a measured one from the Crystallography Open Database", "before_relaxation": {"space_group": "Cmc2_1", "cell": {"a": 9.598, "b": 7.414, "c": 11.075}, "sites": [["La", "4a", 0, 0.1672, 0], ["Ni", "4a", 0, 0.2219, 0.3993], ["Ni", "4a", 0, 0.4324, 0.5837], ["Ni", "8b", 0.1322, 0.0126, 0.2455], ["Ni", "8b", 0.1316, 0.3267, 0.7647], ["Ni", "8b", 0.133, 0.3425, 0.225], ["Ni", "8b", 0.182, 0.1872, 0.5621], ["Ni", "8b", 0.1919, 0.4661, 0.4317], ["B", "4a", 0, 0.167, 0.667], ["B", "4a", 0, 0.486, 0.34], ["B", "8b", 0.205, 0.197, 0.376], ["B", "8b", 0.216, 0.457, 0.614]]}}, "values": {"volume_Å3_per_atom": 10.15, "density_g_per_cm3": 7.82, "formation_energy_eV_per_atom": -0.407, "cohesive_energy_eV_per_atom": 5.49, "band_gap_eV": 0.0, "magnetic_order": "none"}, "measured": ["Measured at an unlisted temperature: a = 9.598 Å, b = 7.414 Å and c = 11.075 Å (Izvestiya Akademii Nauk SSSR, Neorganicheskie Materialy 26, 2220, 1990; COD 1511616). The relaxed volume is 2.1% smaller. In the measured cell, the relaxed fractional coordinates put every atom within 0.07 Å of its measured place."], "notes_on_the_results": {"notes": ["Relaxed LaNi₁₂B₆: space group Cmc2_1, 38 atoms in the primitive cell, 10.15 Å³ per atom, 7.82 g/cm³", "Neighbours: La has 6 B at 3.07 to 3.28 Å and 18 Ni at 3.07 to 3.37 Å [5 more B at 3.54 to 3.64 Å]. Ni1 has 3 B (2 at 1.99 and 1 at 2.04 Å), 9 Ni at 2.45 to 2.65 Å and 1 La at 3.08 Å. Ni2 and Ni5 have 3 B at 2.03 to 2.15 Å, 9 Ni at 2.42 to 2.62 Å and 1 La at 3.07 to 3.11 Å [more B from 2.76 Å]. Ni3 has 3 B (1 at 2.00, 1 at 2.05 and 1 at 2.09 Å), 8 Ni at 2.42 to 2.70 Å and 2 La at 3.18 and 3.37 Å. Ni4 has 4 B at 1.99 to 2.08 Å, 8 Ni at 2.45 to 2.59 Å and 1 La at 3.12 Å. Ni6 and Ni7 have 4 B at 2.00 to 2.12 Å, 7 Ni at 2.45 to 2.70 Å and 2 La at 3.21 to 3.33 Å [more Ni from 3.31 Å]. B1, B2, B3 and B4 have 7 Ni at 1.99 to 2.15 Å and 1 La at 3.07 to 3.28 Å.", "Formation energy: −0.407 eV per atom, from double hcp La (space group P6_3/mmc), ferromagnetic fcc Ni (space group Fm-3m) and α-rhombohedral B (space group R-3m).", "Magnetism: no moments. No lower state came from starting with parallel or opposed spins. A search that included doubled cells couldn't be completed, so moments that survive only in one would have been missed.", "Band gap (r²SCAN): none, so it is a metal. The density of states at the Fermi level, averaged over about 0.1 eV, is 0.42 per eV per atom."]}, "run_times": {"this_calculation": ["The learned potential PET-OMat, first guess at the structure, which DFT may not use (38 atoms): 15 s on 4 vCPUs (AMD EPYC).", "VASP, r²SCAN single point, 12 runs (38 atoms): from 23 min (72 k-points, light settings) to 4.2 h (72 k-points, spin-polarised, light settings) on 16 vCPUs, summing to 24 h.", "The learned potential PET-OMat, finite-difference Hessian to precondition DFT's relaxation (38 atoms): 12 s on 4 vCPUs (AMD EPYC).", "VASP, r²SCAN relaxation (38 atoms, 48 k-points, 7 steps): 1.9 h on 16 vCPUs (AMD EPYC).", "VASP, r²SCAN single point, unfinished (76 atoms, 36 k-points, spin-polarised, light settings): 6.0 h on 16 vCPUs (AMD EPYC).", "VASP, r²SCAN single point with band energies (38 atoms, 144 k-points, bands at 70 k-points): 93 min on 32 vCPUs (AMD EPYC).", "Together these used 567 vCPU-hours."]}}